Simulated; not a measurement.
{"material": "amorphous SiO₂/largely crystalline HfO₂ with an oxide layer of 75% Tb and 25% P", "family": "dipole layers between amorphous silica and largely crystalline hafnia", "design": {"dopant": "Tb", "codopant": "P", "share": 25}, "added_cations_1e14_per_cm2": {"P": 1.81, "Tb": 5.44}, "method": "Learned potentials made this structure. NEP89 quenched the two films, and PET-MAD relaxed them, and then, with every mass set to 25 u, melted the middle of the stack at 5000 K, held it at 3200 K for 4.5 ps, cooled it to 1400 K in 9 ps and then to 100 K, and relaxed it. r²SCAN in our DFT code at 500 eV (PAW, Γ point, dipole correction) then relaxed it for up to 12 steps, towards 0.12 eV/Å. Atoms tagged 0 stayed where the potentials put them, and those tagged 2 moved as one body. The undoped stacks' and crystalline oxides' values were calculated beforehand in our DFT code, with the same PAW files. A threshold shift is the vacuum step of a blank, which is the same stack with a layer of HfO₂, less this stack's. The learned potential is poor for open 4f shells, so it melted Y in place of Tb, and only the DFT relaxation tells the two apart. There Tb is trivalent, with its 4f electrons held in the core, so their levels are left out of the gap. In trials with P alone, no chain of bonds joined the silica to the hafnia in 3 of 16 cells. The shift of such a cell is that of two separate faces with the oxide between them, and not of a bonded gate stack.", "check_against_measurements": "This method missed its check: for six elements, differences between mean shifts were 0.32 V off, where 0.25 was allowed and predicting no change gives 0.44. That supports a large change's direction, and not its size. The other quantities are unchecked. No measured shift was compared for P. No measured shift was compared for Tb.", "limits": "There is no silicon channel, gate metal or fixed charge, and the layer was put at the interface by hand. The potentials have no explicit long-range electrostatics. PET-MAD's energies favour large dipoles more than r²SCAN's do, so it probably exaggerates differences between layers. The slab's free faces can set its gap. The melt's height is fixed by an assumed volume for each oxide, which the added thickness mostly repeats.", "note": "This is one small glass. Its step scatters from glass to glass by 0.6 to 1.2 V, depending on the layer, so only the mean of many is a prediction. A state's shares are as our DFT code divides it among the atoms, and another division would give other shares.", "caution": "Some of these results are doubtful; see the notes after them.", "zero_of_the_shifts": "The blank only adds HfO₂ to HfO₂, which should shift nothing, yet its vacuum step lies 0.26 ± 0.05 V from that of the stack with no layer, for an unknown cause. So the zero of these shifts is unsure by about that much, and those from the blank were mostly more negative than the measured ones.", "threshold_shift_of_all_cells_V": {"mean": -0.314, "standard_error": 0.079, "cells": 126, "mean_from_the_stack_with_no_layer": -0.048}, "r2SCAN": {"vacuum_step_hafnia_less_silica_eV": -1.521, "slab_gap_eV": 4.076, "highest_filled_state_shares": {"O": 0.94, "Si": 0.05, "Hf": 0.0, "Tb": 0.01, "P": 0.0}, "lowest_empty_state_shares": {"O": 0.4, "Si": 0.0, "Hf": 0.6, "Tb": 0.0, "P": 0.0}, "threshold_shift_V": 0.104, "largest_force_left_eV_per_angstrom": 0.089, "dopants": {"P": {"effective_coordination_number": 3.85, "oxygen_bond_angstrom": 1.538, "share_of_its_oxygens_on_Si": 0.0, "share_of_its_oxygens_on_Hf": 0.5}, "Tb": {"effective_coordination_number": 5.48, "oxygen_bond_angstrom": 2.277, "share_of_its_oxygens_on_Si": 0.52, "share_of_its_oxygens_on_Hf": 0.44}}, "Si_O_Si_bridges": 42, "oxygens_on_one_Si": 12, "O_O_bonds": 0}, "structure_from_the_learned_potentials": {"cell_angstrom": [10.5, 10.5, 30.0], "elements": "O O O O O O Si O O O O O Si Si O O Si O O Si O O Si Si O O O Si O Si Si O O O O O Si O O O Si O O Si Si Si O Si Si Si Si Si O O Si Si O O O O O Si O O Si O O O O O O O Hf O Hf Hf O Hf Hf Hf O Hf O O O O O O O Hf Hf O Hf Hf O O O O Hf O O O Hf O O O O Hf O O O O O Hf O O O Hf Hf Hf O Hf O O O Hf Hf O O O O O O O O O O Hf Hf O O O Hf O O Tb P O O Tb O O O O Tb O O Tb O O P Tb Tb O O O", "tags": "1101110100001111010000111111010101100110101000101111100111111001100000012111212122221221212121112122112121121112211121111222212211221222212111221111111111111111111111", "positions_angstrom": [[9.461, 4.531, 10.57], [10.459, 10.45, 15.122], [5.738, 10.232, 6.509], [8.292, 6.131, 16.373], [3.054, 5.554, 13.213], [4.51, 1.003, 10.932], [6.43, 6.566, 7.737], [1.531, 4.781, 11.153], [1.25, 0.537, 7.622], [0.655, 1.933, 5.502], [3.642, 8.702, 6.947], [6.142, 5.999, 9.259], [4.333, 3.021, 13.676], [4.944, 6.506, 10.238], [10.066, 1.3, 9.29], [5.68, 9.743, 12.628], [0.728, 7.141, 8.138], [2.235, 1.776, 9.698], [9.621, 7.134, 5.592], [8.644, 1.46, 8.476], [10.139, 5.967, 7.896], [3.02, 0.403, 5.829], [2.668, 7.012, 13.758], [7.008, 4.516, 13.249], [5.232, 3.518, 17.232], [9.209, 2.426, 12.025], [10.32, 6.73, 11.993], [3.021, 4.728, 11.807], [0.461, 9.756, 5.396], [9.555, 3.141, 13.454], [0.999, 1.764, 8.659], [5.572, 7.232, 11.477], [2.16, 6.698, 7.486], [0.664, 7.514, 9.743], [5.037, 1.58, 13.477], [4.944, 6.432, 7.023], [1.363, 0.512, 6.006], [7.914, 2.504, 9.556], [7.458, 2.446, 16.469], [7.773, 0.113, 8.25], [3.403, 0.622, 9.822], [8.379, 9.39, 6.08], [3.31, 2.777, 14.924], [7.14, 9.61, 7.137], [4.124, 10.233, 6.887], [3.674, 7.267, 7.658], [2.985, 10.482, 12.872], [10.28, 2.947, 6.487], [10.272, 8.086, 11.015], [9.482, 9.308, 15.761], [2.269, 9.341, 11.85], [8.385, 3.315, 10.884], [4.052, 5.222, 10.7], [0.056, 8.493, 7.543], [9.87, 8.713, 6.09], [4.653, 0.406, 12.45], [0.655, 9.249, 11.799], [8.743, 8.489, 10.998], [2.788, 7.939, 12.436], [5.257, 9.446, 20.811], [3.427, 3.26, 12.338], [9.252, 5.818, 6.539], [8.962, 2.128, 7.025], [10.493, 2.439, 14.526], [0.04, 5.166, 11.602], [9.746, 4.379, 5.896], [3.961, 7.389, 9.253], [6.796, 8.162, 7.8], [7.65, 5.815, 6.945], [4.055, 0.388, 8.38], [0.745, 3.134, 7.802], [2.753, 9.732, 10.366], [5.201, 6.626, 23.073], [8.639, 1.567, 20.883], [5.203, 0.403, 19.268], [8.981, 5.744, 19.4], [5.2, 2.742, 24.547], [6.993, 8.362, 20.482], [3.451, 4.038, 24.177], [2.014, 0.141, 18.508], [1.701, 2.743, 24.549], [6.952, 9.289, 24.174], [10.451, 0.259, 22.788], [6.951, 2.788, 22.592], [3.767, 9.622, 18.782], [5.204, 7.994, 24.544], [5.201, 10.435, 24.599], [5.203, 1.622, 20.942], [3.449, 2.788, 22.592], [1.849, 7.522, 16.381], [3.451, 9.289, 24.174], [1.948, 9.504, 20.468], [6.949, 4.038, 24.176], [10.424, 2.942, 20.394], [5.372, 6.932, 20.679], [3.427, 1.689, 18.906], [3.451, 0.26, 22.785], [8.844, 9.349, 20.671], [8.699, 6.625, 23.074], [10.454, 8.039, 22.588], [2.137, 9.582, 16.746], [9.833, 1.939, 18.65], [10.451, 9.286, 24.176], [1.581, 1.699, 20.812], [3.452, 5.511, 22.787], [10.489, 4.475, 18.925], [7.757, 7.402, 18.521], [1.701, 6.624, 23.072], [0.125, 9.887, 18.919], [7.506, 6.06, 13.396], [8.607, 4.153, 20.62], [8.702, 7.994, 24.545], [8.701, 10.435, 24.604], [6.9, 3.072, 20.6], [7.262, 5.096, 18.379], [3.21, 4.321, 18.917], [10.452, 2.786, 22.594], [8.811, 0.235, 19.158], [0.217, 8.482, 20.504], [1.668, 5.674, 19.306], [3.238, 7.021, 18.864], [5.202, 1.375, 23.074], [3.452, 8.038, 22.59], [1.701, 5.184, 24.6], [5.201, 5.184, 24.601], [3.306, 2.976, 20.498], [1.701, 1.375, 23.076], [8.702, 2.744, 24.549], [0.067, 7.048, 19.088], [6.957, 9.912, 19.07], [8.697, 5.184, 24.603], [6.95, 5.511, 22.787], [1.766, 6.961, 20.982], [6.955, 8.039, 22.589], [1.701, 7.993, 24.543], [6.954, 0.263, 22.786], [1.702, 10.434, 24.602], [3.576, 8.292, 20.43], [10.45, 4.038, 24.178], [10.341, 8.011, 16.306], [1.857, 5.62, 17.08], [8.566, 6.844, 20.982], [8.703, 1.376, 23.077], [10.449, 5.511, 22.789], [1.531, 1.689, 16.956], [2.907, 3.447, 16.941], [7.243, 6.392, 17.411], [6.722, 2.12, 18.801], [8.134, 3.637, 14.1], [9.597, 1.772, 16.432], [3.417, 7.534, 15.088], [8.787, 10.241, 16.953], [10.274, 4.593, 13.12], [8.59, 8.6, 14.556], [7.129, 8.203, 12.47], [7.127, 3.971, 11.693], [5.519, 4.145, 13.816], [1.963, 0.658, 15.065], [5.817, 6.66, 17.05], [1.631, 4.206, 20.792], [6.192, 2.311, 17.276], [4.975, 5.588, 18.895], [9.456, 6.565, 14.538], [5.41, 1.005, 17.139], [5.238, 4.114, 20.506], [1.169, 6.963, 14.443]]}, "structure_after_r2SCAN": {"cell_angstrom": [10.5, 10.5, 30.0], "elements": "O O O O O O Si O O O O O Si Si O O Si O O Si O O Si Si O O O Si O Si Si O O O O O Si O O O Si O O Si Si Si O Si Si Si Si Si O O Si Si O O O O O Si O O Si O O O O O O O Hf O Hf Hf O Hf Hf Hf O Hf O O O O O O O Hf Hf O Hf Hf O O O O Hf O O O Hf O O O O Hf O O O O O Hf O O O Hf Hf Hf O Hf O O O Hf Hf O O O O O O O O O O Hf Hf O O O Hf O O Tb P O O Tb O O O O Tb O O Tb O O P Tb Tb O O O", "tags": "1101110100001111010000111111010101100110101000101111100111111001100000012111212122221221212121112122112121121112211121111222212211221222212111221111111111111111111111", "positions_angstrom": [[9.324, 4.45, 10.513], [10.016, 10.23, 14.831], [5.738, 10.232, 6.509], [8.102, 5.728, 16.246], [2.961, 5.387, 13.043], [4.478, 0.807, 10.918], [6.43, 6.566, 7.737], [1.434, 4.605, 11.02], [1.25, 0.537, 7.622], [0.655, 1.933, 5.502], [3.642, 8.702, 6.947], [6.142, 5.999, 9.259], [4.221, 2.814, 13.526], [4.864, 6.385, 10.2], [10.059, 1.322, 9.293], [5.589, 9.514, 12.608], [0.728, 7.141, 8.138], [2.227, 1.751, 9.704], [9.621, 7.134, 5.592], [8.644, 1.46, 8.476], [10.139, 5.967, 7.896], [3.02, 0.403, 5.829], [2.568, 6.845, 13.604], [6.92, 4.249, 13.23], [4.734, 3.184, 16.912], [9.165, 2.272, 11.869], [10.224, 6.579, 11.911], [2.953, 4.571, 11.63], [0.461, 9.756, 5.396], [9.539, 2.943, 13.294], [0.999, 1.764, 8.659], [5.404, 6.943, 11.556], [2.16, 6.698, 7.486], [0.657, 7.469, 9.742], [4.976, 1.393, 13.41], [4.944, 6.432, 7.023], [1.363, 0.512, 6.006], [7.815, 2.465, 9.474], [6.909, 2.106, 16.04], [7.773, 0.113, 8.25], [3.352, 0.552, 9.804], [8.379, 9.39, 6.08], [3.051, 2.548, 14.622], [7.14, 9.61, 7.137], [4.124, 10.233, 6.887], [3.674, 7.267, 7.658], [2.905, 10.296, 12.792], [10.28, 2.947, 6.487], [10.194, 7.972, 10.987], [9.177, 9.024, 15.532], [2.193, 9.191, 11.74], [8.287, 3.21, 10.818], [3.915, 5.086, 10.464], [0.056, 8.493, 7.543], [9.87, 8.713, 6.09], [4.584, 0.19, 12.427], [0.577, 9.12, 11.797], [8.667, 8.362, 10.932], [2.723, 7.776, 12.28], [4.782, 9.094, 20.424], [3.446, 3.118, 12.123], [9.252, 5.818, 6.539], [8.962, 2.128, 7.025], [10.47, 2.179, 14.325], [-0.034, 5.032, 11.502], [9.746, 4.379, 5.896], [3.961, 7.389, 9.253], [6.796, 8.162, 7.8], [7.65, 5.815, 6.945], [4.055, 0.388, 8.38], [0.745, 3.134, 7.802], [2.612, 9.672, 10.264], [4.735, 6.242, 22.653], [8.172, 1.219, 20.488], [4.746, 0.074, 18.882], [8.502, 5.378, 19.0], [4.735, 2.358, 24.127], [6.512, 8.007, 20.073], [2.985, 3.654, 23.757], [1.529, -0.053, 18.251], [1.235, 2.359, 24.129], [6.486, 8.905, 23.754], [9.985, -0.124, 22.368], [6.485, 2.405, 22.172], [3.25, 9.354, 18.46], [4.738, 7.61, 24.124], [4.735, 10.051, 24.179], [4.787, 1.283, 20.55], [2.983, 2.404, 22.172], [1.691, 7.331, 16.236], [2.985, 8.905, 23.754], [1.465, 9.156, 20.179], [6.483, 3.654, 23.757], [9.946, 2.594, 19.977], [4.831, 6.581, 20.235], [3.027, 1.421, 18.558], [2.985, -0.123, 22.365], [8.346, 8.988, 20.28], [8.233, 6.241, 22.655], [9.989, 7.655, 22.168], [1.73, 9.407, 16.443], [9.307, 1.626, 18.248], [9.986, 8.902, 23.756], [1.102, 1.324, 20.297], [2.986, 5.127, 22.368], [10.021, 4.126, 18.514], [7.161, 7.012, 18.169], [1.235, 6.241, 22.652], [-0.332, 9.595, 18.607], [7.435, 5.772, 13.348], [8.159, 3.805, 20.241], [8.236, 7.61, 24.126], [8.235, 10.051, 24.184], [6.439, 2.74, 20.186], [6.781, 4.68, 18.016], [2.749, 4.075, 18.543], [9.986, 2.402, 22.175], [8.326, -0.103, 18.775], [-0.272, 8.147, 20.118], [1.156, 5.339, 18.878], [2.677, 6.814, 18.274], [4.736, 0.991, 22.654], [2.986, 7.654, 22.17], [1.235, 4.8, 24.18], [4.735, 4.801, 24.181], [2.869, 2.701, 20.094], [1.235, 0.991, 22.656], [8.236, 2.36, 24.129], [-0.443, 6.714, 18.723], [6.478, 9.549, 18.668], [8.232, 4.8, 24.183], [6.484, 5.127, 22.367], [1.351, 6.591, 20.543], [6.489, 7.655, 22.169], [1.235, 7.609, 24.123], [6.488, -0.121, 22.366], [1.236, 10.05, 24.182], [3.084, 7.971, 20.016], [9.984, 3.655, 23.758], [10.11, 7.793, 16.092], [1.328, 5.3, 16.678], [8.081, 6.475, 20.578], [8.237, 0.992, 22.658], [9.983, 5.127, 22.369], [1.072, 1.44, 16.718], [2.367, 3.213, 16.547], [6.838, 5.96, 17.026], [6.269, 1.761, 18.398], [8.129, 3.361, 14.036], [9.093, 1.529, 16.041], [3.281, 7.312, 14.98], [8.37, 9.942, 16.651], [10.235, 4.407, 13.015], [8.321, 8.23, 14.382], [7.049, 7.962, 12.41], [7.012, 3.733, 11.672], [5.43, 3.902, 13.791], [1.56, 0.438, 14.78], [5.48, 6.16, 16.465], [1.151, 3.85, 20.381], [5.679, 1.97, 16.89], [4.524, 5.283, 18.428], [9.385, 6.256, 14.464], [4.898, 0.664, 16.765], [4.779, 3.787, 20.074], [1.054, 6.85, 14.233]]}, "notes_on_the_results": {"known_limit": "Where our DFT code holds a lanthanide's 4f shell in the core, it uses pslibrary's PAW files with an added f projector. That projector was set by agreement with VASP, so a repeat in VASP isn't wholly independent. "}, "run_times": ["melt and quench of 2 cells with the learned potential PET-MAD, 64 runs (166 atoms): 2,420 to 5,360 s each on 4 vCPUs (AMD EPYC, Intel Xeon).", "r²SCAN relaxation in our DFT code, 128 runs (166 atoms): 146 to 1,028 s each on 16 vCPUs (AMD EPYC, Intel Xeon).", "HSE06 single point in our DFT code, 4 runs (166 atoms): 544 to 955 s each on 16 vCPUs (AMD EPYC, Intel Xeon)."]}